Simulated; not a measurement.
{"material": "amorphous La₆₁Hf₂₀Al₁₉ oxide", "family": "amorphous high-κ oxides", "design": {"base": "La", "second": "Hf", "second_percent": 20, "third": "Al", "third_percent": 19, "fourth": null, "fourth_percent": 0, "nitrogen": 0}, "nominal_atomic_percent": {"Al": 7.31, "Hf": 7.69, "La": 23.46, "O": 61.54}, "method": "The learned potential PET-MAD-S 1.6 cooled 6 melts of about 99 atoms (starting temperature 3800 to 4500 K) at 85 to 98 K/ps, with its pressure corrected to DFT's, to 45% of their starting temperature, and then to 300 K in a few ps. r²SCAN+rVV10 then relaxed each glass's atoms and volume at 0 K. Springs kept the hot anions from pairing. So fast a quench leaves more disorder than a real glass has, and the composition may really crystallise or unmix. VASP then calculated the cells in r²SCAN+rVV10 at one k-point, without spin. A cell counts as relaxed if no force is over 0.15 eV/Å. A learned potential proposes how the ions follow a strain or a field, and directions in which it slides are pinned. That can leave one cell's modulus a fifth too high. The moduli are Voigt's averages, an upper bound. Neighbours are counted within 1.32 times the cation's usual distance to its three nearest anions, and their means are over the cations. The mean bond length averages each kind of bond's median. The formation energy is from the elements' crystals and molecules, whose runs had their own cutoff and k-meshes, with no correction. The electrons' responses are plain r²SCAN's. The spectrum is of independent electrons on a finer mesh, with the empty bands raised by HSE06's shift. Tauc's line is fitted where α is 30,000 to 200,000 per cm, and no gap is given where it ends well below the cells' lowest transitions. The index is at 633 nm, from ε∞ in a finite field, with that spectrum's dispersion.", "check_against_measurements": {"summary": "Against measurements on dense films and bulk glasses of oxides and oxynitrides, this method's mean error, and its root-mean-square error in a change, were: density 1% low and 5% (45 cases); Young's modulus 18% low and 21% (29 cases); index 1% high and 3% (34 cases); dielectric constant κ 3% low and 37% (76 cases); Tauc gap 13% low and 23% (31 cases, and 1 with no value). Over amorphous materials of all sorts, they were 1% high and 2% for 50 bond lengths, and 1% high and 13% for 53 coordination numbers. No formation energy or thermal conductivity was compared.", "properties": {"density": {"bar": "met", "least_change_taken_as_resolved": "12%"}, "Young's modulus": {"bar": "missed, with an error in a change of 21% (23% among films), against a bar of 11% and 64% for predicting no change", "least_change_taken_as_resolved": "26%"}, "refractive index": {"bar": "missed, with an error in a change of 4.1% among films, against a bar of 3.5% and 19% for predicting no change", "least_change_taken_as_resolved": "7%"}, "dielectric constant κ": {"bar": "missed, with an error in a change of 37% (45% among films), against a bar of 15% and 90% for predicting no change", "least_change_taken_as_resolved": "57%"}, "Tauc gap": {"bar": "missed, with an error in a change of 23%, against a bar of 9% and 39% for predicting no change", "least_change_taken_as_resolved": "26%"}, "mean bond length": {"bar": "missed, with an error in a change of 2.7% among films, against a bar of 2% and 22% for predicting no change", "least_change_taken_as_resolved": "4%"}, "mean coordination number": {"bar": "missed, with an error in a change of 13% (15% among films), against a bar of 10% and 69% for predicting no change", "least_change_taken_as_resolved": "17%"}}}, "known_limit": "In the comparison with measurements, five of nine films with much La or Zr had a calculated κ of 1.6 to 1.8 times the measured one, though two of LaLuO₃ had a third too little. So a rise in κ that comes from adding either may not be real.", "density_g_per_cm3": {"mean": 6.441, "standard_error": 0.036, "cells": 6}, "youngs_modulus_gpa": {"mean": 92.049, "standard_error": 3.111, "cells": 6}, "refractive_index": {"mean": 2.006, "standard_error": 0.005, "cells": 4}, "static_dielectric_constant": {"mean": 22.229, "standard_error": 1.15, "cells": 4}, "tauc_gap_ev": {"mean": 5.443, "standard_error": 0.007, "cells": 4}, "mean_coordination": {"mean": 6.154, "standard_error": 0.053, "cells": 6}, "mean_bond_length_angstrom": {"mean": 2.319, "standard_error": 0.003, "cells": 6}, "formation_energy_ev_per_atom": {"mean": -3.658, "standard_error": 0.006, "cells": 6}, "reuss_lower_bound_on_youngs_modulus_gpa": 81.798, "neighbours": {"Al": {"O": {"number": 4.186, "median_distance_angstrom": 1.773}}, "Hf": {"O": {"number": 5.783, "median_distance_angstrom": 2.074}}, "La": {"O": {"number": 6.885, "median_distance_angstrom": 2.49}}, "O": {"Al": {"number": 0.493, "median_distance_angstrom": 1.773}, "Hf": {"number": 0.729, "median_distance_angstrom": 2.074}, "La": {"number": 2.622, "median_distance_angstrom": 2.49}}}, "spectrum": {"note": "Near and below the gap it includes the defect states that so fast a quench leaves.", "photon_energy_ev": [4.4, 4.9, 5.4, 5.9, 6.4, 6.9, 7.4, 7.9, 8.4], "epsilon_2": [0.0, 0.0, 0.039, 0.333, 1.266, 2.852, 4.15, 4.407, 4.445]}, "notes_on_the_results": {"remarks": ["HSE06's highest filled and lowest empty levels at Γ, which may be a defect's, lie 5.14, 5.07, 5.13, 5.10 eV apart in the cells. It puts the six levels on each side of the gap 1.14 eV further apart, on average, than r²SCAN does.", "Tauc's line is fitted to the cells' mean r²SCAN spectrum of independent electrons, raised by that much, where α is 30,000 to 200,000 cm⁻¹. α first reaches 10,000 cm⁻¹ at 5.65 eV and 100,000 cm⁻¹ at 6.25 eV.", "The cells' own indices are 2.007, 2.020, 2.004, 1.994, and those cells' mean density is 6.410 g/cm³."]}, "run_times": ["melt and quench on the learned potential PET-MAD-S 1.6 (with VASP's single points, to correct its pressure), 6 runs (96 to 101 atoms): 3,676 to 7,385 s each on 4 vCPUs (AMD EPYC, Intel Xeon).", "r²SCAN+rVV10 relaxation in VASP, 6 runs (96 to 101 atoms): 611 to 2,107 s each on 16 vCPUs (AMD EPYC, Intel Xeon).", "r²SCAN response to a field in VASP, 4 runs (99 to 101 atoms): 2,845 to 3,979 s each on 16 vCPUs (AMD EPYC).", "r²SCAN+rVV10 force constants in VASP, 4 runs (99 to 101 atoms): 708 to 1,812 s each on 16 vCPUs (AMD EPYC, Intel Xeon).", "r²SCAN+rVV10 elastic constants in VASP, 6 runs (96 to 101 atoms): 1,359 to 4,608 s each on 16 vCPUs (AMD EPYC, Intel Xeon).", "HSE06 levels in VASP, 4 runs (99 to 101 atoms): 327 to 755 s each on 16 vCPUs (AMD EPYC, Intel Xeon).", "r²SCAN optical spectrum in VASP, 4 runs (99 to 101 atoms): 1,370 to 1,647 s each on 16 vCPUs (AMD EPYC)."]}